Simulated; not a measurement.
{"formula": "CoCrSe4", "space_group": "C2/m", "property": "magnetocrystalline anisotropy and orbital moments", "method": {"name": "r²SCAN with spin–orbit coupling, in the projected form, by second variation, summed by tetrahedra", "program": "dft", "known_error": "On 20 ferromagnetic metals in our tests, given their measured structures and orders, it had the measured easy direction for 16 and the anisotropy constant within a factor of two for 10, but another order can reverse its sign. r²SCAN has no unique form for spins that can tilt. On 60 random magnets with small cells, in the DFT code but with smearing, older PAW data and coarser k-meshes, the spin–orbit part in its multicollinear form, which we trust less, differed from the projected form's by a median of 21%, and had the other sign for 6. In the projected form, second variation came within 10% of self-consistent runs for 56 of the 58 of those that had both."}, "notes": ["The anisotropy is for 0 K, and includes the dipolar energy. We haven't tested the orbital moments against measurements.", "An element's sites are numbered as they come in the structure.", "The remaining notes are on the crystal's structure and ground state.", "Without a U, r²SCAN+rVV10 can turn an insulating sulfide or selenide with moments into a metal, as r²SCAN did GaV₄S₈ in our tests, though most such metals had no gap in HSE06 either.", "r²SCAN+rVV10 can give a metal moments that are too large, or that the real one lacks, and can choose the wrong order."], "caution": "Some of these results are doubtful; see the notes after them.", "values": {"anisotropy_constant_MJ_per_m3": 0.078, "anisotropy_energy_meV_per_magnetic_atom": 0.056, "easy_axis": "[1 0 0.77]", "hard_axis": "[0.06 0 1]", "direction_is_clear_of_the_k_point_error": false, "spin_magnetisation_T": 0.25, "orbital_moments_μB": {"spins along [1 0 0.77]": {"Co": 0.016, "Cr": -0.011, "Se1": 0.0}, "spins along b": {"Co": 0.013, "Cr": -0.01, "Se1": 0.003}}}, "structure": {"cell": {"a": 12.575, "b": 3.484, "c": 5.958, "beta": 118.35}, "sites": [["Co", "2a", 0, 0, 0], ["Cr", "2d", 0, 0.5, 0.5], ["Se", "4i", 0.1262, 0, 0.4514], ["Se", "4i", 0.3787, 0, 0.0311]], "relaxed_in": "r²SCAN+rVV10", "starting_structure": "a calculated one from the Alexandria database"}, "ground_state": {"method": "r²SCAN+rVV10", "program": "dft", "energy_above_hull_meV_per_atom": 87, "magnetic_order": "ferromagnetic", "kind_of_order_is_decided_in_this_method": false}, "notes_on_the_results": {"notes": ["Spin–orbit coupling is added to the collinear state by second variation. In r²SCAN the spin moments within atomic spheres are Co 0.18, Cr 2.59, Se1 −0.11, Se2 −0.09 μB.", "The easiest direction comes out as [1 0 0.77]. Spins along b cost 0.056 meV per magnetic atom more, and along [0.06 0 1], the hardest, 0.437. The barrier between the first two is K = 0.078 MJ/m³, to within about 0.050 from the k-points and how they are summed. K is too near its error, so which direction is easier isn't settled.", "In meV per magnetic atom, the energy along b less that along [1 0 0.77] is made of +0.147 from spin–orbit coupling in second variation with smearing, −0.064 from removing the smearing and −0.027 from the dipolar fields between the atoms (without a sample's shape). Half the change in each element's spin–orbit energy is Co −0.013, Cr +0.028, Se +0.087. That splits what two elements cause together equally between them, and would add up to the first part if second order were exact.", "Orbital moments are means over a site's atoms, projected on orthogonalised (Löwdin) atomic orbitals, in second variation, and positive where parallel to the atom's spin.", "The anisotropy field 2|K|/M would be 0.78 T and the hardness 1.25, but no field, magnetic hardness or energy product is given as a value, since K's sign isn't settled.", "The dipolar part is summed over the spin density of the run without spin–orbit coupling. It leaves out each atom's field on itself, taking an atom to be all the points that lie nearest to it.", "In its projected form, r²SCAN sees the spin density only along the direction that is being tested, so a tilt of the spins away from that direction has no exchange field.", "The finest k-mesh has 3,072 points. The directions' energies are summed on it by tetrahedra, which have no smearing but converge more slowly with the k-mesh. The density, the spin and orbital moments and the elements' shares have a Gaussian smearing of 0.1 eV. The PAW data and the cutoff, of 561 eV, are the defaults of the DFT code.", "The remaining notes are on the crystal's structure and ground state.", "The magnetic order is undecided, since the lowest states are too close to rank with confidence."]}, "run_times": {"this_property": ["r²SCAN single point (6 atoms, 384 k-points, spin-polarised): 19 s on 4 vCPUs (Intel Xeon).", "NumPy and SciPy, dipolar sum over the spin density: 2 s on 4 vCPUs (Intel Xeon).", "r²SCAN single point with force-theorem magnetic anisotropy, continued from the converged state, 2 runs (6 atoms, 384 k-points, spin-polarised): 53 s and 3.0 min (3,072-point k-mesh for the non-self-consistent bands) on 4 vCPUs (Intel Xeon).", "Together these used 17 vCPU-minutes."]}}